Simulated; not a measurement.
{"series": "Al adatoms on metals' close-packed faces", "what_changes": "the substrate's metal", "about": "These values are gathered from the members' own records, and the series may have further members that aren't given here. A pair of members is compared in the methods that have both. The methods disagree on it if two put it in opposite orders, each by more than any stated margin, and it's otherwise too close to tell if one is within that margin. Signs are counted likewise. A percentage is null where the mean size is within the margin. Agreement between methods doesn't show that they're right.", "quantities": [{"quantity": "barrier for hopping, in the easiest direction, in eV", "methods_and_checks": ["Plane-wave PAW in the DFT code. Sites and paths were searched on a learned potential that was corrected to each member's first method, and were converged in every semilocal one, while any hybrid's values are single points. A barrier for hopping is the highest saddle on the lowest route that was found from the adatom's lowest site to a copy of it, less that site's energy. On flat faces, mostly of metals, r²SCAN+rVV10's barriers have a median error of 26% against 87 measurements, which misses our mark of 20%."], "members": [{"member": "Mg(0001)", "r²SCAN+rVV10": 0.02, "PBEsol": 0.016, "RPBE": 0.009}, {"member": "Al(111)", "r²SCAN+rVV10": 0.049, "PBEsol": 0.038, "RPBE": 0.038}, {"member": "Ti(0001)", "note": "Its own record lists a doubt.", "PBEsol": 0.054, "r²SCAN+rVV10": 0.027, "RPBE": 0.089}, {"member": "Co(0001)", "RPBE": 0.038, "r²SCAN+rVV10": 0.152}, {"member": "fcc Co(111)", "RPBE": 0.05, "r²SCAN+rVV10": 0.144}, {"member": "Ni(111)", "RPBE": 0.069, "r²SCAN+rVV10": 0.083}, {"member": "Cu(111)", "r²SCAN+rVV10": 0.049, "PBEsol": 0.048, "RPBE": 0.044}, {"member": "Zn(0001)", "note": "Its own record lists a doubt.", "r²SCAN+rVV10": 0.035, "PBEsol": 0.033, "RPBE": 0.019}, {"member": "Zr(0001)", "note": "Its own record lists a doubt.", "PBEsol": 0.098, "r²SCAN+rVV10": 0.157, "RPBE": 0.135}, {"member": "Ru(0001)", "note": "Its own record lists a doubt.", "r²SCAN+rVV10": 0.199, "PBEsol": 0.18, "RPBE": 0.17}, {"member": "Rh(111)", "note": "Its own record lists a doubt.", "PBEsol": 0.205, "r²SCAN+rVV10": 0.212, "RPBE": 0.188}, {"member": "Pd(111)", "note": "Its own record lists a doubt.", "PBEsol": 0.175, "r²SCAN+rVV10": 0.179, "RPBE": 0.154}, {"member": "Ag(111)", "r²SCAN+rVV10": 0.065, "PBEsol": 0.072, "RPBE": 0.049}, {"member": "Hf(0001)", "note": "Its own record lists a doubt.", "PBEsol": 0.204, "r²SCAN+rVV10": 0.238, "RPBE": 0.201}, {"member": "Re(0001)", "r²SCAN+rVV10": 0.254, "PBEsol": 0.221, "RPBE": 0.215}, {"member": "Os(0001)", "r²SCAN+rVV10": 0.278, "PBEsol": 0.246, "RPBE": 0.233}, {"member": "Ir(111)", "r²SCAN+rVV10": 0.267, "PBEsol": 0.247, "RPBE": 0.226}, {"member": "Pt(111)", "note": "Its own record lists a doubt.", "r²SCAN+rVV10": 0.263, "PBEsol": 0.243, "RPBE": 0.229}, {"member": "Au(111)", "r²SCAN+rVV10": 0.086, "PBEsol": 0.092, "RPBE": 0.053}], "agreement": {"margin": 0.02, "RPBE against r²SCAN+rVV10": {"on_each_member's_sign": {"agree": 17, "disagree": 0, "too_close_to_tell": 2}, "on_each_pair's_order": {"agree": 126, "disagree": 7, "too_close_to_tell": 38}, "mean_difference": -0.0288, "mean_absolute_difference_as_percent_of_the_mean_size": 24.4, "mean_absolute_difference_in_changes_between_members_as_percent_of_their_mean_size": 32.8}, "PBEsol against r²SCAN+rVV10": {"on_each_member's_sign": {"agree": 15, "disagree": 0, "too_close_to_tell": 1}, "on_each_pair's_order": {"agree": 97, "disagree": 0, "too_close_to_tell": 23}, "mean_difference": -0.0129, "mean_absolute_difference_as_percent_of_the_mean_size": 12.0, "mean_absolute_difference_in_changes_between_members_as_percent_of_their_mean_size": 20.2}}}, {"quantity": "barrier for exchange with a surface atom, in eV", "methods_and_checks": ["Plane-wave PAW in the DFT code. Sites and paths were searched on a learned potential that was corrected to each member's first method, and were converged in every semilocal one, while any hybrid's values are single points. In an exchange the adatom takes a surface atom's place, and that atom becomes the adatom. On flat faces, mostly of metals, r²SCAN+rVV10's barriers have a median error of 26% against 87 measurements, which misses our mark of 20%."], "members": [{"member": "Mg(0001)", "PBEsol": 0.485, "RPBE": 0.463}, {"member": "Zn(0001)", "note": "Its own record lists a doubt.", "RPBE": 0.406}, {"member": "Au(111)", "r²SCAN+rVV10": 0.198, "PBEsol": 0.322, "RPBE": 0.05}], "agreement": {"margin": 0.02, "all methods": {"on_each_member's_sign": {"agree": 2, "disagree": 0}, "on_each_pair's_order": {"agree": 1, "disagree": 0}}, "PBEsol against RPBE": {"on_each_member's_sign": {"agree": 2, "disagree": 0}, "on_each_pair's_order": {"agree": 1, "disagree": 0}, "mean_difference": 0.147, "mean_absolute_difference_as_percent_of_the_mean_size": 57.3, "mean_absolute_difference_in_changes_between_members_as_percent_of_their_mean_size": 60.5}}}, {"quantity": "adsorption energy, in eV", "methods_and_checks": ["Plane-wave PAW in the DFT code. Sites and paths were searched on a learned potential that was corrected to each member's first method, and were converged in every semilocal one, while any hybrid's values are single points. An adsorption energy is from the clean slab and the free atom, and is negative where the atom binds. Against 26 measured adsorption energies of metal atoms, nearly all on metals, r²SCAN+rVV10's median error is 26% (0.53 eV; always guessing the measured median gives 15%), and it binds too strongly in 21. That misses our mark of 10%."], "members": [{"member": "Mg(0001)", "r²SCAN+rVV10": -2.151, "PBEsol": -2.298, "RPBE": -1.862}, {"member": "Al(111)", "r²SCAN+rVV10": -2.866, "PBEsol": -2.974, "RPBE": -2.454}, {"member": "Ti(0001)", "note": "Its own record lists a doubt.", "PBEsol": -3.92, "r²SCAN+rVV10": -3.688, "RPBE": -3.258}, {"member": "Co(0001)", "RPBE": -3.124, "r²SCAN+rVV10": -3.92}, {"member": "fcc Co(111)", "RPBE": -3.159, "r²SCAN+rVV10": -4.074}, {"member": "Ni(111)", "RPBE": -3.489, "r²SCAN+rVV10": -4.153}, {"member": "Cu(111)", "r²SCAN+rVV10": -3.33, "PBEsol": -3.386, "RPBE": -2.638}, {"member": "Zn(0001)", "note": "Its own record lists a doubt.", "r²SCAN+rVV10": -2.149, "PBEsol": -2.268, "RPBE": -1.706}, {"member": "Zr(0001)", "note": "Its own record lists a doubt.", "PBEsol": -3.747, "r²SCAN+rVV10": -3.715, "RPBE": -3.107}, {"member": "Ru(0001)", "note": "Its own record lists a doubt.", "r²SCAN+rVV10": -4.505, "PBEsol": -4.5, "RPBE": -3.736}, {"member": "Rh(111)", "note": "Its own record lists a doubt.", "PBEsol": -4.751, "r²SCAN+rVV10": -4.746, "RPBE": -3.955}, {"member": "Pd(111)", "note": "Its own record lists a doubt.", "PBEsol": -5.108, "r²SCAN+rVV10": -4.999, "RPBE": -4.233}, {"member": "Ag(111)", "r²SCAN+rVV10": -2.641, "PBEsol": -2.897, "RPBE": -2.029}, {"member": "Hf(0001)", "note": "Its own record lists a doubt.", "PBEsol": -3.797, "r²SCAN+rVV10": -3.865, "RPBE": -3.194}, {"member": "Re(0001)", "r²SCAN+rVV10": -4.27, "PBEsol": -4.24, "RPBE": -3.505}, {"member": "Os(0001)", "r²SCAN+rVV10": -4.572, "PBEsol": -4.54, "RPBE": -3.79}, {"member": "Ir(111)", "r²SCAN+rVV10": -4.766, "PBEsol": -4.709, "RPBE": -3.942}, {"member": "Pt(111)", "note": "Its own record lists a doubt.", "r²SCAN+rVV10": -5.277, "PBEsol": -5.18, "RPBE": -4.425}, {"member": "Au(111)", "r²SCAN+rVV10": -3.529, "PBEsol": -3.686, "RPBE": -2.884}], "agreement": {"margin": 0.02, "all methods": {"on_each_member's_sign": {"agree": 19, "disagree": 0}, "on_each_pair's_order": {"agree": 161, "disagree": 6, "too_close_to_tell": 4}}, "RPBE against r²SCAN+rVV10": {"on_each_member's_sign": {"agree": 19, "disagree": 0}, "on_each_pair's_order": {"agree": 161, "disagree": 6, "too_close_to_tell": 4}, "mean_difference": 0.67, "mean_absolute_difference_as_percent_of_the_mean_size": 17.4, "mean_absolute_difference_in_changes_between_members_as_percent_of_their_mean_size": 18.1}, "PBEsol against r²SCAN+rVV10": {"on_each_member's_sign": {"agree": 16, "disagree": 0}, "on_each_pair's_order": {"agree": 116, "disagree": 2, "too_close_to_tell": 2}, "mean_difference": -0.0582, "mean_absolute_difference_as_percent_of_the_mean_size": 2.5, "mean_absolute_difference_in_changes_between_members_as_percent_of_their_mean_size": 10.8}}}]}